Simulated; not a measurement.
{"formula": "CaGa2Ge2", "space_group": "P-3m1", "property": "electric field gradients and quadrupole couplings", "method": {"name": "r²SCAN", "program": "dft", "known_error": "In our tests on 74 crystals, 83 quadrupole couplings of various elements lay typically 10% from the measured ones, and within 25% four times in five, though small ones can be far off."}, "notes": ["The gradients are for atoms at rest. Vzz is the tensor's principal value of largest size. A coupling is the size of eQVzz/h, for the isotope's tabulated quadrupole moment Q (Stone, IAEA, INDC(NDS)-0833, 2021)."], "caution": "Some of these results are doubtful; see the notes after them.", "values": {"sites": {"Ca": {"Vzz_1e21_V_per_m2": 0.44, "asymmetry": 0.0, "isotope": "43Ca", "quadrupole_coupling_size_MHz": 0.438, "highest_NQR_line_MHz": 0.094}, "Ga": {"Vzz_1e21_V_per_m2": 3.19, "asymmetry": 0.0, "Vzz_axis": "along c (towards a neighbouring Ge)", "isotope": "69Ga", "quadrupole_coupling_size_MHz": 13.2, "highest_NQR_line_MHz": 6.59}, "Ge": {"Vzz_1e21_V_per_m2": -1.77, "asymmetry": 0.0, "isotope": "73Ge", "quadrupole_coupling_size_MHz": 8.4, "highest_NQR_line_MHz": 1.4}}}, "structure": {"cell": {"a": 4.183, "c": 7.146}, "sites": [["Ca", "1a", 0, 0, 0], ["Ga", "2d", "1/3", "2/3", 0.3618], ["Ge", "2d", "1/3", "2/3", 0.7389]], "relaxed_in": "r²SCAN", "starting_structure": "a calculated one from the Alexandria database"}, "ground_state": {"method": "r²SCAN", "program": "dft", "energy_above_hull_meV_per_atom": 35, "magnetic_order": "none"}, "notes_on_the_results": {"notes": ["By Löwdin's projections, Ga's p orbital along the axis of Vzz holds 0.62 electrons, and the two across it 0.64 each on average. These counts move charge from anions to cations, so they compare only between sites with like neighbours, and to about 0.03 electron. In our tests an imbalance of under 0.2 electron followed the gradient poorly.", "At Ca and Ge, a coarser mesh of k-points may change the gradient by up to a quarter, or by 0.04 × 10²¹ V/m² where it is small."]}, "run_times": {"this_property": ["r²SCAN single point with electric field gradients (5 atoms, 4,500 k-points): 13 s on 16 vCPUs (AMD EPYC).", "r²SCAN single point with electric field gradients (5 atoms, 2,025 k-points): 17 s on 4 vCPUs (AMD EPYC).", "r²SCAN single point (5 atoms, 972 k-points): 16 s on 4 vCPUs (AMD EPYC).", "Together these used 5.7 vCPU-minutes."]}}